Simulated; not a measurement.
{"subject": "Segregation of Ni in place of Ir to the Σ3 (111)[1-10] symmetric tilt boundary of IrAl (CsCl type)", "series": ["Guests in place of Ir at the Σ3 (111)[1-10] symmetric tilt boundary of IrAl (CsCl type), in which the guest changes", "Ni in place of Ir at the grain boundaries of IrAl (CsCl type), in which the boundary changes"], "method": "Plane-wave PAW r²SCAN, at a cutoff of 570 eV, with no spin–orbit coupling, zero-point energy or entropy. The periodic cell has 128 sites and one guest for every 0.62 nm² of the boundary, 8.5 Å from its images. Its size is fixed, and its second boundary, whose atoms are held, is 14.5 Å away. The learned potential PET-MAD proposed forms at the boundary from 24 starts. r²SCAN relaxed 2 of those forms, mostly the likeliest to be lowest. The perfect crystal, in a cell of 128 sites, was searched likewise. Throughout, the perfect crystal included, the guest replaces one Ir atom. It may prefer another sort of site, which isn't compared here. A guest beside a vacancy wasn't tried, and a large one may lie lower there. Relaxations ran to 0.015 eV/Å, looser than the program's default, on 6 k-points with a Gaussian smearing of 0.25 eV. Each energy is a single point on 32 k-points, at a smearing of 0.15 eV, with a search for lower electronic states, extrapolated to no smearing. In those the program solves a few k-points and interpolates to the rest, which isn't its default, and the search's trials take a coarser mesh. The other cells' meshes are about as dense. The other methods are such single points on r²SCAN's lowest structures, scaled to their own volume of IrAl: PBEsol (360 eV, lengths × 0.9984) and RPBE (360 eV, lengths × 1.0128). Neighbours are an element's atoms up to 1.25 times as far as its nearest. A segregation energy is a form's energy less that of the guest's lowest form in the perfect crystal, so a negative one means that the boundary binds it. Whether the guest would dissolve or precipitate isn't tested.", "known_errors": "In our tests on 6 cases in conducting compounds, twice the area moved the lowest segregation energy by 0.03 eV on average (3% of the mean size, and at most 0.05 eV), and the change in the work of separation by 0.02 eV on average (2% of the mean size, and at most 0.03 eV). Harder searches on other potentials found a form over 0.05 eV lower, in the bulk or at the boundary, in 1 of 20 random cases, and on the faces in 1 of 20. The wider cells were of NiAl, RuAl and TiN, the searches were in those, ZrN and TaN, and neither had a silicide or an antisite. Perfect IrAl is barely stable against vacancies, and in r²SCAN slightly unstable. ", "lab_check": "Too few measurements could be compared to pass or fail our segregation energies in conducting compounds. Against the only one, a loosely measured free energy in NiAl, r²SCAN bound the guest too strongly, by 438% of the measured size.", "clean_boundary": {"method": "r²SCAN", "crystal": "CsCl type", "sigma": 3, "disorientation_deg": 60.0, "energy_J_m2": 1.556, "excess_volume_A": 0.63, "work_of_separation_J_m2": 3.53, "roomiest_hole_radius_A": 2.11, "roomiest_hole_radius_in_the_bulk_A": 1.67, "repeat_in_coincidence_cells": 1, "found_by": "A search of 949 trials on interatomic potentials, ranked by the learned PET-MAD, varied the grains' slide, the boundary's number of atoms and its repeat, at the crystal's composition. r²SCAN relaxed the lowest candidates, and this is the lowest of those that ended soundly, or the simplest that ties with it."}, "in_the_perfect_crystal": [{"form": "in place of Ir", "r²SCAN": {"site_without_the_guest": {"neighbours": "8 Al at a mean 2.59 Å and 6 Ir at a mean 2.99 Å", "Voronoi_volume_A3": 13.4}, "guest_to_neighbours_A": {"Al": [2.53, 2.53, 2.53, 2.53, 2.53, 2.53, 2.53, 2.53], "Ir": [3.0, 3.0, 3.0, 3.0, 3.0, 3.0]}, "guest_Voronoi_volume_A3": 12.7, "largest_move_of_the_host_A": 0.06, "guest_Bader_charge_e": -1.02, "guest_Hirshfeld_moment_muB": 0.48}, "PBEsol": {"guest_Hirshfeld_moment_muB": 0.0}, "RPBE": {"guest_Hirshfeld_moment_muB": 0.0}}], "at_the_boundary": [{"form": "in place of Ir, 1.3 Å from the plane (the roomiest site)", "such_places_per_nm2": 12.88, "r²SCAN": {"site_without_the_guest": {"neighbours": "7 Al at a mean 2.62 Å and 4 Ir at a mean 2.87 Å", "Voronoi_volume_A3": 14.3}, "guest_to_neighbours_A": {"Al": [2.39, 2.5, 2.5, 2.5, 2.72, 2.73, 2.73], "Ir": [2.56, 2.89, 2.89, 2.89]}, "guest_Voronoi_volume_A3": 13.5, "largest_move_of_the_host_A": 0.08, "guest_Bader_charge_e": -1.19, "guest_Hirshfeld_moment_muB": 0.0, "segregation_energy_eV": -0.26}, "PBEsol": {"guest_Hirshfeld_moment_muB": 0.0}, "RPBE": {"guest_Hirshfeld_moment_muB": 0.0}}, {"form": "in place of Ir, 3.0 Å from the plane (the tightest site)", "such_places_per_nm2": 12.88, "r²SCAN": {"site_without_the_guest": {"neighbours": "8 Al at a mean 2.65 Å and 6 Ir at a mean 2.97 Å", "Voronoi_volume_A3": 13.9}, "guest_to_neighbours_A": {"Al": [2.51, 2.56, 2.56, 2.56, 2.62, 2.63, 2.63, 2.96], "Ir": [2.94, 2.94, 2.94, 2.97, 2.97, 2.97]}, "guest_Voronoi_volume_A3": 13.6, "largest_move_of_the_host_A": 0.03, "guest_Bader_charge_e": -0.63, "guest_Hirshfeld_moment_muB": 0.0, "segregation_energy_eV": 0.19}}], "lowest_form": {"segregation_energy_eV": {"r²SCAN": -0.26, "PBEsol": -0.3, "RPBE": -0.25}, "agreement": "The methods agree on the sign. In r²SCAN, PBEsol and RPBE the boundary binds the guest. They span 0.05 eV, or 17% of the largest."}, "cohesion": {"method": "The cell is parted at the weakest cut that was found for the clean boundary (others may be as weak) by 13 Å of vacuum, with a dipole correction, and relaxed. The change in the work of separation is the guest's energy on the faces less that in its lowest form at the boundary (Rice and Wang's measure), so a positive one strengthens it and a negative one embrittles it. This is ideal brittle parting, with no plasticity, and it matters only as far as the guest gathers there. r²SCAN relaxed 2 of the potential's forms on the faces.", "lab_check": "Too few measurements could be compared to pass or fail our changes to cohesion in conducting compounds. r²SCAN had the right sign for 0 of 2 guests that mechanical tests find to strengthen NiAl's boundaries, or for 2 of 2 with the guest left where the cut finds it. No other compound was checked.", "doubts": ["Some of these results are doubtful; see the notes after them."], "with_the_guest_in_its_lowest_form_on_or_just_under_either_face": {"form": "in place of Ir, in the outermost plane of a face", "r²SCAN": {"site_without_the_guest": {"neighbours": "4 Al at a mean 2.49 Å and 3 Ir at a mean 2.86 Å"}, "guest_to_neighbours_A": {"Al": [2.24, 2.5, 2.5, 2.51], "Ir": [2.75, 2.75, 2.75]}, "largest_move_of_the_host_A": 0.04, "guest_Bader_charge_e": -0.83, "guest_Hirshfeld_moment_muB": 0.0, "change_in_work_function_eV": -0.11, "segregation_energy_eV": -1.09}, "PBEsol": {"guest_Hirshfeld_moment_muB": 0.0}, "RPBE": {"guest_Hirshfeld_moment_muB": 0.0}, "change_in_work_of_separation_eV_per_guest": {"r²SCAN": -0.83, "PBEsol": -0.82, "RPBE": -0.72}, "at_this_coverage": {"r²SCAN": {"J_m2": -0.21, "percent_of_the_clean_work": -6.1}}, "agreement": "The methods agree on the sign. In r²SCAN, PBEsol and RPBE it lowers the work of separation of the boundary. They span 0.11 eV, or 13% of the largest."}, "with_the_guest_left_where_that_cut_finds_it": "the same form", "notes_on_the_results": {"doubts": ["Relaxed again without the guest, the host of the lowest form on the faces ends in another form, 0.33 eV below the clean parted cell in r²SCAN. The guest's energies there count from that host. If it takes that form only once the guest has gone, they're too high by as much.", "In r²SCAN, on the faces, the cell without the guest is magnetic, which may be an artefact.", "So its faces are metastable, and the value of a guest that disturbs them is unsure by up to about 0.3 eV."]}}, "structure": {"about": "The lowest form at the boundary, relaxed in r²SCAN, in Å, from the guest outwards. The boundary is normal to z.", "cell": [[8.467, 0.0, 0.0], [4.234, 7.333, 0.0], [0.0, 0.0, 28.918]], "atoms": "Ni 0.00 0.00 0.00; Al 0.00 0.00 -2.39; Al 2.10 1.21 -0.61; Al -2.10 1.21 -0.61; Al 0.00 -2.43 -0.61; Ir 0.00 0.00 2.56; Al -2.06 -1.19 1.33; Al 0.00 2.38 1.33; Al 2.07 -1.19 1.33; Ir 0.00 2.43 -1.57; Ir 2.10 -1.21 -1.57; Ir -2.10 -1.21 -1.57; Al 2.10 1.22 3.28; Al -2.11 1.22 3.27; Al 0.00 -2.43 3.27; Ir 2.11 1.22 -3.29; Ir -2.11 1.22 -3.29; Ir 0.00 -2.44 -3.29; Ir 2.13 3.66 0.06; Ir 4.23 0.01 0.06; Al 0.00 2.44 -4.12; Al 2.11 -1.22 -4.12; Al -2.12 -1.22 -4.12; Al -2.12 3.67 -2.42; Al -4.23 0.00 -2.42; Al -2.12 -3.67 -2.42; Al -4.23 -2.44 -0.58; Ir 0.00 2.45 4.29; Ir 2.12 -1.23 4.29; Ir -2.12 -1.23 4.29; Ir 2.11 3.67 2.63; Ir 4.23 0.00 2.63; Ir 0.00 0.00 -5.01; Al 4.24 2.45 1.34; Al 0.00 0.00 5.08; Ir 4.23 2.44 -1.62; Al -4.23 -2.45 3.28; Ir -4.23 -2.44 -3.29; Al 2.11 1.22 -5.87; Al -2.12 1.22 -5.87; Al 0.00 -2.44 -5.87; Al 4.23 2.44 -4.13; Ir 2.11 1.22 5.99; Ir -2.12 1.22 5.99; Ir 0.00 -2.44 5.99; Ir 4.23 2.44 4.29; Ir 2.12 3.66 -5.01; Ir 4.23 0.00 -5.01; Al 2.12 3.66 5.12; Al 4.23 0.00 5.12; Ir 0.00 2.44 -6.72; Ir 2.11 -1.22 -6.72; Ir -2.12 -1.22 -6.72; Al 0.00 2.44 6.82; Al 2.11 -1.22 6.82; Al -2.12 -1.22 6.82; Ir 6.34 3.66 0.07; Al 0.00 0.00 -7.61; Al -4.24 -2.45 -5.87; Ir 0.00 0.00 7.70; Ir -4.24 -2.45 6.00; Ir -6.35 -3.67 2.62; Ir 4.23 2.44 -6.72; Al 4.23 2.44 6.82; Al 2.11 3.66 -7.61; Al 4.23 0.00 -7.61; Ir 2.11 1.22 -8.44; Ir -2.12 1.22 -8.44; Ir 0.00 -2.45 -8.44; Ir 2.12 3.66 7.71; Ir 4.23 0.00 7.71; Ir 6.35 3.66 -5.01; Al 2.11 1.22 8.56; Al 0.00 -2.45 8.56; Al -2.12 1.22 8.56; Al 6.35 3.66 5.12; Al 0.00 2.44 -9.32; Al 2.11 -1.22 -9.32; Al -2.12 -1.22 -9.32; Ir 2.11 -1.22 9.42; Ir 0.00 2.44 9.42; Ir -2.12 -1.22 9.42; Ir -4.24 -2.45 -8.44; Al -4.24 -2.45 8.56; Ir -0.01 0.00 -10.14; Al 0.00 0.00 10.30; Al 4.23 2.44 -9.32; Al 6.35 3.66 -7.61; Ir 4.23 2.44 9.42; Ir 6.35 3.66 7.71; Ir 4.23 0.00 -10.14; Ir 2.11 3.66 -10.14; Al 4.23 0.00 10.31; Al 2.11 3.66 10.31; Ir 2.11 1.22 11.14; Ir -2.12 1.22 11.14; Ir 0.00 -2.45 11.14; Al 2.11 1.22 -11.15; Al -0.01 -2.45 -11.15; Al -2.12 1.22 -11.15; Ir -0.01 2.44 -11.82; Ir 2.11 -1.23 -11.82; Ir -2.12 -1.23 -11.82; Ir -4.24 -2.45 11.14; Al -4.24 -2.45 -11.15; Al 2.11 -1.22 12.02; Al 0.00 2.44 12.02; Al -2.12 -1.22 12.02; Ir 6.35 3.66 -10.14; Al 6.35 3.66 10.31; Ir 4.23 2.44 -11.82; Ir -0.01 0.00 12.83; Al 4.23 2.44 12.02; Al -0.01 0.00 -13.11; Ir 4.23 0.00 12.83; Ir 2.11 3.66 12.83; Al 2.11 3.66 -13.11; Al 4.23 0.00 -13.11; Al 2.11 1.22 13.85; Al -0.01 -2.45 13.85; Al -2.12 1.22 13.85; Ir -0.01 2.44 -14.40; Ir 2.11 -1.23 -14.40; Ir -2.12 -1.23 -14.40; Al -4.24 -2.45 13.85; Ir 6.35 3.66 12.83; Al 6.35 3.66 -13.11; Ir 4.23 2.44 -14.40"}, "run_times": ["relaxations with the learned potential PET-MAD, which propose the guest's sites, 3 runs (128 atoms): 47 to 124 s each on 16 vCPUs (AMD EPYC, Intel Xeon).", "r²SCAN relaxation, 4 runs (128 atoms): 139 to 453 s each on 8 vCPUs (AMD EPYC, Intel Xeon).", "r²SCAN single point, with a search for lower electronic states, in the DFT code, 2 runs (128 atoms): 34 to 38 s each on one H200.", "r²SCAN single point, with a search for lower electronic states, in the DFT code (128 atoms): 341 s on 16 vCPUs (AMD EPYC).", "PBEsol stresses of the perfect crystal, for its lattice, in the DFT code (2 atoms): 8 s on 16 vCPUs (AMD EPYC).", "PBEsol single point, with a search for lower electronic states, in the DFT code, 4 runs (128 atoms): 130 to 278 s each on 16 vCPUs (AMD EPYC, Intel Xeon).", "RPBE stresses of the perfect crystal, for its lattice, in the DFT code (2 atoms): 8 s on 16 vCPUs (AMD EPYC).", "RPBE single point, with a search for lower electronic states, in the DFT code, 4 runs (128 atoms): 102 to 423 s each on 16 vCPUs (AMD EPYC, Intel Xeon).", "r²SCAN relaxation, 5 runs (128 atoms): 283 to 984 s each on 16 vCPUs (AMD EPYC, Intel Xeon).", "r²SCAN single point, with a search for lower electronic states, in the DFT code, in which at least one calculation stopped for want of memory, 2 runs: 342 to 801 s each on 16 vCPUs (AMD EPYC, Intel Xeon).", "r²SCAN single point, with a search for lower electronic states, in the DFT code, 2 runs (128 atoms): 373 to 429 s each on 32 vCPUs (AMD EPYC).", "r²SCAN relaxation (128 atoms): 13 s on one H100.", "r²SCAN single point, with a search for lower electronic states, in the DFT code, 3 runs (128 atoms): 57 to 95 s each on one H100.", "PBEsol single point, with a search for lower electronic states, in the DFT code, 2 runs (128 atoms): 27 to 28 s each on one H100.", "RPBE single point, with a search for lower electronic states, in the DFT code, 2 runs (128 atoms): 25 to 26 s each on one H100.", "PBEsol single point, with a search for lower electronic states, in the DFT code (128 atoms): 21 s on one H200.", "RPBE single point, with a search for lower electronic states, in the DFT code (128 atoms): 21 s on one H200."]}